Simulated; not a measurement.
{"formula": "RbSrTmBr6", "space_group": "P-31c", "property": "relaxed structure and formation energy", "method": {"name": "r²SCAN+rVV10", "program": "our DFT code"}, "notes": ["A learned potential took the relaxation's first steps, and DFT finished it. No distortion of lower symmetry was looked for, except any that an order of spins or orbitals brings, so the crystal may be unstable against one.", "The hull is built from a list of measured and predicted phases of these elements, in the same method. Most of those were relaxed by a learned potential and then loosely by DFT, which in a few left the potential's cell as it was.", "Our list of phases has no other structure of this formula, so none was compared.", "Tm is calculated as trivalent, with its 4f electrons held in the core, so their moment and levels are left out. Its PAW file is pslibrary's, regenerated with an added f projector that was set by agreement with VASP.", "Holding 4f in the core leaves false steps in formation energy from one lanthanide to the next. The energy above the hull mostly cancels these steps. A frozen 4f shell overstates the lanthanides' contraction. In our r²SCAN tests against measured cells, insulators' volumes were typically 2% too large with Pr or Nd and 1 to 2% too small with Dy to Tm, against 0.5% too large with Y, La or Lu. Tm's empty 4f level may really lie below the conduction band, and narrow the gap.", "The gap in r²SCAN+rVV10 is usually too narrow, unless a real 4f level lies inside it."], "structure": {"cell": {"a": 7.597, "c": 13.778}, "sites": [["Rb", "2b", 0, 0, 0], ["Sr", "2c", "1/3", "2/3", 0.25], ["Tm", "2d", "2/3", "1/3", 0.25], ["Br", "12i", 0.0277, 0.3862, 0.6326]], "relaxed_in": "r²SCAN+rVV10", "before_relaxation": {"source": "a calculated one from the Alexandria database", "space_group": "P-31c", "cell": {"a": 7.69, "c": 14.703}, "sites": [["Rb", "2b", 0, 0, 0], ["Sr", "2c", "1/3", "2/3", 0.25], ["Tm", "2d", "2/3", "1/3", 0.25], ["Br", "12i", 0.0281, 0.3847, 0.6397]]}}, "values": {"formation_energy_eV_per_atom": -2.187, "energy_above_hull_meV_per_atom": 32, "band_gap_eV": 5.28, "gap_is_direct": false, "least_direct_gap_eV": 5.31, "density_g_per_cm3": 3.96, "volume_Å3_per_atom": 38.25, "magnetic_order_without_4f_moments": "none", "dimensions_of_bonding": 3, "is_polar": false, "nearest_neighbours_Å": {"Tm–Br": 2.76, "Sr–Br": 3.03, "Rb–Br": 3.37}, "neighbours": {"Rb": "6 Br at 3.37 Å [RbBr₆ octahedron, angles 87 to 93°]", "Sr": "6 Br at 3.03 Å [SrBr₆ octahedron, angles 77 to 96°]", "Tm": "6 Br at 2.76 Å [TmBr₆ octahedron, angles 86 to 96°]", "Br": "1 Tm at 2.76 Å, 1 Sr at 3.03 Å and 1 Rb at 3.37 Å"}, "lowest_mixture_of_other_formulas": [{"formula": "RbSr2Br5", "space_group": "P2_1/c", "share_of_atoms": 0.444, "formation_energy_eV_per_atom": -2.347, "structure_is_from": "the Materials Project"}, {"formula": "TmBr3", "space_group": "C2/m", "share_of_atoms": 0.333, "formation_energy_eV_per_atom": -2.126, "structure_is_by_analogy": true}, {"formula": "Rb2TmBr5", "space_group": "Pnma", "share_of_atoms": 0.222, "formation_energy_eV_per_atom": -2.103, "structure_is_by_analogy": true}], "energy_above_that_mixture_meV_per_atom": 32}, "notes_on_the_results": {"notes": ["Through its 6 Br, Sr shares edges with 3 Tm. Through its 6 Br, Tm shares edges with 3 Sr. That count leaves out Rb.", "The formation energy is relative to bcc Rb, fcc Sr (ferromagnetic in r²SCAN+rVV10, unlike the real metal; the moments lower that metal by about 8 meV per Sr atom), hcp Tm (taken without spin, though weak 5d moments would lower that metal by about 25 meV per atom in r²SCAN with 4f frozen) and solid Br₂.", "No moments survive from a start with parallel spins.", "The band gap is indirect, from a point near k = (0.2, 0.07, 0) to M. At their nearest, the two edges' k-points lie 0.26 Å⁻¹ apart. The least direct gap lies at M. Here k is in the reciprocal axes of the conventional cell."], "on_the_method": {"known_error": "On compounds with a large volume per atom in our tests, it missed measured formation enthalpies by 0.06 eV per atom and volumes by 1.7% on average. Its competing phases and elements may have used any of our builds. Put on one zero, their energies agreed within 0.13 meV per atom in nine of ten, but about one magnetic run in fifty ended in another state."}}, "run_times": {"relaxation_and_ground_state": ["The learned potential PET-OMat, first guess at the structure, which DFT may not use (18 atoms): 11 s on 4 vCPUs (AMD EPYC).", "Our DFT code, r²SCAN+rVV10 single point (18 atoms, 18 k-points, spin-polarised): 44 s on 4 vCPUs (Intel Xeon).", "Our DFT code, r²SCAN+rVV10 relaxation, 3 runs (18 atoms): from 10 s (18 k-points, 2 steps) to 20 s (18 k-points, 7 steps) on 16 vCPUs (Intel Xeon), summing to 41 s.", "Our DFT code, r²SCAN+rVV10 single point with band energies, 2 runs (18 atoms, 18 k-points): 15 s (bands at 30 k-points) and 15 s (bands at 43 k-points) on 16 vCPUs (Intel Xeon).", "Together these used 23 vCPU-minutes."]}}